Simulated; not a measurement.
{"formula": "CsCaMnBr5", "space_group": "C2/c", "property": "effective masses", "method": {"name": "r²SCAN+U+rVV10 without spin–orbit coupling or phonons, as the bare bands' conductivity masses, averaged over each edge's carriers at 300 K", "program": "The DFT code and BoltzTraP2 26.3.1"}, "notes": ["A carrier's mass is the harmonic mean over directions.", "The distance to the next band is the least at one k-point, among the states within 0.1 eV of the edge.", "The moments are held in their order, which a real crystal may have lost at 300 K. Another order, even of nearly the same energy, can halve or double a heavy mass.", "These masses can depend strongly on the U, and with the same U two codes differed by a quarter in one of our tests. Real carriers in such a crystal may hop as small polarons, which are left out.", "The remaining notes are on the crystal's structure and ground state.", "In our tests on five chlorides and bromides, the gap in r²SCAN with a U was up to 1.5 eV too narrow.", "r²SCAN+U+rVV10 can choose the wrong magnetic order, or give one to a crystal that really has none."], "caution": "Some of these results are doubtful; see the notes after them.", "values": {"electron_mass_mₑ": 2.1, "electron_masses_by_direction_mₑ": {"at 3° from the normal to the ab plane": 1.9, "along b": 2.2, "at 3° from a": 2.2}, "electron_density_of_states_mass_mₑ": 1.1, "effective_density_of_conduction_states_at_300_K_per_cm3": 3e+19, "conduction_bottom_at": "Γ", "distance_to_the_next_conduction_band_of_its_spin_eV": 0.05, "hole_mass_mₑ": 6.8, "hole_masses_by_direction_mₑ": {"at 9° from the normal to the bc plane": 5.8, "along b": 6.8, "at 9° from c": 8.2}, "hole_density_of_states_mass_mₑ": 7.2, "effective_density_of_valence_states_at_300_K_per_cm3": 4.8e+20, "valence_top_at": "Γ", "distance_to_the_next_valence_band_of_its_spin_eV": 0.0}, "structure": {"cell": {"a": 9.525, "b": 12.896, "c": 10.268, "beta": 112.02}, "sites": [["Cs", "4e", 0, 0.3497, 0.25], ["Ca", "4a", 0, 0, 0], ["Mn", "4e", 0, 0.6866, 0.25], ["Br", "4e", 0, 0.0792, 0.25], ["Br", "8f", 0.1116, 0.2068, 0.6079], ["Br", "8f", 0.188, 0.4231, 0.9422]], "relaxed_in": "r²SCAN+U+rVV10 (U = 1.7 eV on Mn)", "starting_structure": "a calculated one from the Alexandria database"}, "ground_state": {"method": "r²SCAN+U+rVV10", "program": "dft", "energy_above_hull_meV_per_atom": 67, "magnetic_order": "antiferromagnetic", "kind_of_order_is_decided_in_this_method": false}, "notes_on_the_results": {"notes": ["The remaining notes are on the crystal's structure and ground state.", "The magnetic order is undecided, since the lowest states are too close to rank with confidence.", "The gap depends on the order: in r²SCAN+U+rVV10 and on the same k-points, another state, with a net moment of 5.0 μB per formula unit, has a gap that is 0.31 eV narrower."], "on_the_method": {"known_error": "We have no test on magnets or on bands as narrow as its holes', whose masses depend strongly on the functional and the U, and whose real carriers often hop as small polarons."}}, "run_times": {"this_property": ["r²SCAN+U+rVV10 single point with band energies, 6 runs (16 atoms, 84 k-points, spin-polarised): from 28 s (bands at 1 k-point) to 6.9 min (bands at 320 k-points) on 16 vCPUs (Intel Xeon), summing to 16 min.", "BoltzTraP2, band interpolation and Boltzmann transport (16 atoms, 24 bands, 317 irreducible k-points): 10 s on 4 vCPUs (AMD EPYC).", "Together these used 4.3 vCPU-hours."]}}